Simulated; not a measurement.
{"formula": "CaP7", "space_group": "P2_1/c", "property": "surface energy and band edges", "of": {"face": "(1 0 -2)", "termination": "CaP, with 2 P at 0.19 Å beneath it as cut"}, "method": {"name": "r²SCAN on a slab, with HSE06 for the band edges that are marked so", "program": "dft", "known_error": "In our tests on ten faces, ionisation energies were on average 0.4 eV off in HSE06 and 0.8 in r²SCAN, and up to 1.1 and 1.7 too low (MgO), and seven faces' affinities 0.3 and 0.4 eV off on average, and up to 0.9 and 1.2; the surface energy is untested."}, "notes": ["The cut breaks 11.9 Ca–P (3.05 to 3.38 Å) bonds per nm², for the two new faces together.", "The slab is bare and stoichiometric. A learned potential (PET-OMat) chose its cut and starting positions, from which r²SCAN relaxed it, with its middle held. A reconstruction may have been missed.", "The remaining notes are on the crystal's structure and ground state.", "The gap in r²SCAN is typically 20 to 30% too narrow, by our tests."], "structure": {"cell": {"a": 10.416, "b": 5.698, "c": 13.187, "beta": 122.76}, "sites": [["Ca", "4e", 0.2411, 0.1054, 0.2769], ["P", "4e", 0.0002, 0.5395, 0.9173], ["P", "4e", 0.0437, 0.2014, 0.8636], ["P", "4e", 0.2153, 0.0514, 0.0404], ["P", "4e", 0.223, 0.702, 0.9715], ["P", "4e", 0.3613, 0.5886, 0.2754], ["P", "4e", 0.4193, 0.5608, 0.1388], ["P", "4e", 0.4252, 0.2146, 0.0666]], "relaxed_in": "r²SCAN", "starting_structure": "a guess, made by putting other elements into another crystal's structure, and relaxing or resizing it with learned potentials", "slab": {"atoms": 96, "thickness_A": 19.7, "surface_cell": {"a": 5.7, "b": 17.62, "gamma": 90.0}}}, "values": {"surface_energy_J_per_m2": 0.35, "ionisation_energy_eV": 4.47, "electron_affinity_eV": 3.28, "ionisation_energy_hse06_eV": 4.74, "electron_affinity_hse06_eV": 3.12, "gap_at_face_eV": 1.19, "tensile_surface_stress_averaged_over_directions_N_per_m": 0.2, "outer_atoms_move_out_from_slab_middle_A": {"Ca": -0.29, "P": -0.02}}, "ground_state": {"method": "r²SCAN", "program": "dft", "energy_above_hull_meV_per_atom": 0, "magnetic_order": "none"}, "run_times": {"this_property": ["The learned potential PET-OMat, first guess at the structure, which DFT may not use (32 atoms): 14 s on 4 vCPUs (AMD EPYC).", "The learned potential PET-OMat, screening and relaxations of candidate slabs, 3 runs (at most 128 atoms): from 97 s (1 face) to 11 min (13 faces) on 16 vCPUs, summing to 15 min.", "r²SCAN relaxation in a fixed cell, 7 runs (cell with vacuum): from 21 s (64 atoms, 3 k-points, 5 steps) to 2.7 min (96 atoms, 28 k-points, 6 steps) on 16 vCPUs (AMD EPYC), summing to 6.3 min.", "r²SCAN single point, 11 runs: from 8 s (64 atoms, 3 k-points, cell with vacuum) to 2.8 min (96 atoms, 50 k-points, cell with vacuum) on 16 vCPUs (AMD EPYC), summing to 8.0 min.", "r²SCAN single point (32 atoms, 6 k-points, cell with vacuum): 27 s on 4 vCPUs (AMD EPYC).", "r²SCAN single point with band energies, 3 runs: from 11 s (32 atoms, 30 k-points, bands at 1 k-point) to 2.1 min (96 atoms, 8 k-points, bands at 18 k-points, cell with vacuum) on 16 vCPUs (AMD EPYC), summing to 3.6 min.", "r²SCAN single point with band energies (32 atoms, 12 k-points, bands at 1 k-point): 14 s on 4 vCPUs (AMD EPYC).", "HSE06 single point with band energies (32 atoms, 18 k-points, bands at 4 k-points): 29 s on 32 vCPUs (AMD EPYC).", "HSE06 single point, 3 runs (cell with vacuum): from 52 s (32 atoms, 6 k-points) to 3.9 min (64 atoms, 8 k-points) on 16 vCPUs (AMD EPYC), summing to 5.9 min.", "Together these used 11 vCPU-hours.", "These runs were for 3 cuts of its faces together."]}}